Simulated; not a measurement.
{"formula": "LaPt3Ga2", "space_group": "P6/mmm", "property": "plasma frequency and Fermi velocity", "method": {"name": "r²SCAN", "program": "The DFT code and BoltzTraP2 26.3.1", "known_error": "In our tests on 28 metals, its plasma frequencies missed the measured ones by 13% in the median and were mostly too high, most of all in the magnets Fe and FeSn, at 1.7 and 2.6 times the measured."}, "notes": ["BoltzTraP2 interpolated the bands from 360 irreducible k-points. The sums over the Fermi surface are at 300 K, without spin–orbit coupling. The plasma frequency is Drude's, unscreened. All electrons are taken to have one mean free path λ, which isn't calculated. Correlations that make electrons heavier are left out."], "values": {"plasma_frequency_eV": 5.68, "rms_fermi_velocity_1e5_m_per_s": 8.57, "resistivity_times_mean_free_path_1e-16_ohm_m2": 13.6, "lowest_plasma_frequency_eV": 3.69, "highest_plasma_frequency_eV": 8.33, "resistivity_times_mean_free_path_along_best_axis_1e-16_ohm_m2": 7.06, "resistivity_times_mean_free_path_along_worst_axis_1e-16_ohm_m2": 25.5}, "structure": {"cell": {"a": 5.632, "c": 3.997}, "sites": [["La", "1a", 0, 0, 0], ["Pt", "3g", 0.5, 0, 0.5], ["Ga", "2c", "1/3", "2/3", 0]], "relaxed_in": "r²SCAN", "starting_structure": "a calculated one from the Materials Project"}, "ground_state": {"method": "r²SCAN", "program": "dft", "energy_above_hull_meV_per_atom": 0, "magnetic_order": "none"}, "notes_on_the_results": {"notes": ["The plasma frequency is 3.69 eV in the ab plane and 8.33 along c, with a root mean square of 5.68. On their own k-mesh, these sums have 0.31 states per eV and atom at the Fermi level.", "The resistivity times λ is 25.5 × 10⁻¹⁶ Ω m² in the ab plane and 7.06 along c, with a harmonic mean of 13.6."]}, "run_times": {"this_property": ["r²SCAN single point with band energies, 4 runs (6 atoms, 490 k-points): from 10 s (bands at 70 k-points) to 25 s (bands at 320 k-points) on 4 vCPUs (AMD EPYC), summing to 70 s.", "r²SCAN single point with band energies (6 atoms, 490 k-points, bands at 360 k-points): 6 s on 16 vCPUs (AMD EPYC).", "BoltzTraP2, band interpolation and Boltzmann transport, 3 runs (6 atoms, 5 bands): from 10 s (70 irreducible k-points) to 14 s (171 irreducible k-points) on 4 vCPUs (Intel Xeon), summing to 35 s.", "Together these used 8.6 vCPU-minutes."]}}